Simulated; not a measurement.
{"material": "amorphous SiO₂/largely crystalline HfO₂ with an oxide layer of 75% Gd and 25% Lu", "family": "dipole layers between amorphous silica and largely crystalline hafnia", "design": {"dopant": "Gd", "codopant": "Lu", "share": 25}, "added_cations_1e14_per_cm2": {"Gd": 5.44, "Lu": 1.81}, "method": "Learned potentials made this structure. NEP89 quenched the two films, and PET-MAD relaxed them, and then, with every mass set to 25 u, melted the middle of the stack at 5000 K, held it at 3200 K for 4.5 ps, cooled it to 1400 K in 9 ps and then to 100 K, and relaxed it. r²SCAN in VASP at 420 eV (PAW, Γ point, dipole correction) then relaxed it for up to 12 steps, towards 0.12 eV/Å. Atoms tagged 0 stayed where the potentials put them, and those tagged 2 moved as one body. A threshold shift is the vacuum step of a blank, which is the same stack with a layer of HfO₂, less this stack's. The learned potential is poor for open 4f shells, so it melted Y in place of Gd, and only the DFT relaxation tells the two apart. There Gd is trivalent, with its 4f electrons held in the core, so their levels are left out of the gap. Our DFT code has no PAW file of Eu, Gd or Yb with 4f in the core, so VASP calculated these cells. The undoped ones are our DFT code's.", "check_against_measurements": "This method missed its check: for six elements, differences between mean shifts were 0.32 V off, where 0.25 was allowed and predicting no change gives 0.44. That supports a large change's direction, and not its size. The other quantities are unchecked. Measured with Gd alone, in other stacks: about −0.35 V from a cap of unknown dose, though +0.11 V without the gate's silicon overlayer (Caraveo-Frescas et al., Applied Physics Letters, 2012). No measured shift was compared for Lu.", "limits": "There is no silicon channel, gate metal or fixed charge, and the layer was put at the interface by hand. The potentials have no explicit long-range electrostatics. PET-MAD's energies favour large dipoles more than r²SCAN's do, so it probably exaggerates differences between layers. The slab's free faces can set its gap. The melt's height is fixed by an assumed volume for each oxide, which the added thickness mostly repeats.", "note": "This is one small glass. Its step scatters from glass to glass by 0.6 to 1.2 V, depending on the layer, so only the mean of many is a prediction. A state's shares are of its weight inside VASP's PAW spheres, and another division would give other shares.", "zero_of_the_shifts": "The blank only adds HfO₂ to HfO₂, which should shift nothing, yet its vacuum step lies 0.26 ± 0.05 V from that of the stack with no layer, for an unknown cause. So the zero of these shifts is unsure by about that much, and those from the blank were mostly more negative than the measured ones.", "threshold_shift_of_all_cells_V": {"mean": -0.464, "standard_error": 0.085, "cells": 128, "mean_from_the_stack_with_no_layer": -0.2}, "r2SCAN": {"vacuum_step_hafnia_less_silica_eV": 0.161, "slab_gap_eV": 3.662, "highest_filled_state_shares": {"O": 0.92, "Si": 0.0, "Hf": 0.07, "Gd": 0.01, "Lu": 0.0}, "lowest_empty_state_shares": {"O": 0.6, "Si": 0.34, "Hf": 0.0, "Gd": 0.06, "Lu": 0.01}, "threshold_shift_V": -1.513, "largest_force_left_eV_per_angstrom": 0.924, "dopants": {"Gd": {"effective_coordination_number": 5.34, "oxygen_bond_angstrom": 2.297, "share_of_its_oxygens_on_Si": 0.43, "share_of_its_oxygens_on_Hf": 0.57}, "Lu": {"effective_coordination_number": 4.86, "oxygen_bond_angstrom": 2.177, "share_of_its_oxygens_on_Si": 0.55, "share_of_its_oxygens_on_Hf": 0.55}}, "Si_O_Si_bridges": 41, "oxygens_on_one_Si": 13, "O_O_bonds": 0}, "structure_from_the_learned_potentials": {"cell_angstrom": [10.5, 10.5, 29.0], "elements": "O O O O Si O O Si O Si O Si O O O O O Si Si O O Si Si Si O Si O O O Si O O O Si Si O O O Si O Si O O Si O Si O O Si O O O O O Si O O O O O O Si O Si Si O O O Si O O Si O O Hf O O O O O Hf O Hf Hf O O O Hf Hf O Hf Hf O O Hf Hf O O O O O O O O O Hf O O Hf Hf O O O O O O O Hf O O O Hf Hf Hf O Hf Hf O O O Hf O O O Hf O O O Hf O Hf O Hf O Gd O O Lu Gd O O O O O O Gd Lu Gd O O O O Gd Gd", "tags": "11101010110011101010101001111111010100000111000000000001100111001111000111221212221211212222211111112212122121221211212111211122221221122111212211111111111111111111", "positions_angstrom": [[2.818, 5.279, 11.762], [9.891, 5.262, 11.972], [9.469, 0.327, 11.505], [5.884, 2.443, 5.656], [0.514, 0.331, 10.891], [0.564, 1.267, 5.571], [7.14, 1.805, 12.064], [8.22, 1.629, 8.456], [8.322, 7.122, 10.158], [3.036, 6.061, 10.324], [4.979, 0.571, 7.422], [3.121, 4.092, 7.839], [6.132, 0.896, 15.001], [0.794, 9.462, 10.063], [1.095, 9.272, 14.178], [8.508, 2.124, 5.417], [9.849, 7.426, 13.593], [9.2, 8.319, 6.034], [1.738, 8.492, 9.152], [8.0, 7.351, 5.428], [5.589, 0.632, 10.201], [5.835, 0.018, 8.675], [8.975, 6.161, 13.049], [1.862, 1.843, 8.934], [3.276, 1.653, 5.788], [4.457, 8.025, 9.083], [8.45, 2.185, 9.937], [3.216, 4.891, 9.243], [1.115, 3.482, 13.458], [3.198, 5.816, 13.345], [9.465, 2.639, 12.504], [1.79, 7.03, 9.909], [7.012, 6.582, 7.705], [10.173, 4.019, 13.004], [3.934, 6.487, 6.326], [3.252, 9.097, 9.274], [9.583, 1.3, 7.653], [5.411, 6.386, 5.632], [4.66, 1.943, 6.606], [0.157, 7.94, 5.384], [6.974, 6.236, 6.103], [0.244, 7.624, 15.938], [3.024, 2.052, 10.006], [8.618, 1.733, 11.461], [1.915, 0.639, 7.842], [9.534, 1.0, 6.05], [1.792, 3.168, 7.971], [2.84, 7.321, 5.467], [8.152, 7.243, 8.665], [7.395, 0.229, 8.268], [2.162, 9.77, 5.581], [4.149, 7.168, 7.768], [7.429, 4.682, 5.785], [3.195, 5.057, 6.551], [1.643, 8.293, 5.964], [8.559, 10.371, 14.333], [4.392, 6.979, 10.319], [9.048, 9.944, 5.782], [7.467, 2.858, 7.698], [9.278, 4.801, 14.164], [4.659, 1.842, 12.561], [6.918, 10.243, 14.18], [4.41, 3.12, 7.695], [1.981, 0.748, 6.196], [5.783, 0.921, 11.809], [0.541, 1.582, 9.851], [5.789, 8.898, 8.858], [1.428, 0.81, 12.157], [7.337, 3.072, 6.09], [9.196, 7.953, 7.636], [1.437, 8.235, 7.561], [0.79, 7.715, 14.392], [3.79, 2.293, 16.038], [0.355, 8.42, 19.969], [2.145, 0.192, 23.188], [0.393, 6.591, 23.612], [0.55, 5.475, 19.461], [2.149, 9.439, 21.604], [7.367, 8.247, 20.002], [5.646, 9.446, 21.6], [9.144, 0.194, 23.186], [5.646, 6.919, 21.801], [9.269, 9.683, 19.418], [5.645, 0.196, 23.184], [7.462, 3.054, 19.926], [7.445, 0.228, 19.68], [5.645, 1.669, 21.794], [8.647, 4.799, 16.196], [7.396, 8.033, 22.084], [7.396, 4.151, 23.557], [5.645, 5.446, 23.189], [0.397, 2.779, 22.086], [3.897, 4.15, 23.56], [8.854, 8.426, 17.897], [7.353, 7.013, 18.413], [0.146, 1.828, 17.902], [3.869, 5.493, 19.647], [5.518, 3.027, 18.021], [7.386, 5.546, 19.825], [9.064, 5.816, 18.001], [0.396, 4.149, 23.557], [9.146, 6.914, 21.791], [9.128, 0.512, 17.62], [7.399, 6.593, 23.611], [2.465, 5.373, 17.529], [7.396, 2.783, 22.083], [2.146, 6.912, 21.798], [7.848, 6.7, 16.076], [3.894, 8.031, 22.088], [9.131, 4.392, 19.54], [7.396, 9.401, 23.559], [0.394, 9.398, 23.554], [5.749, 5.789, 17.913], [2.146, 1.662, 21.796], [5.555, 0.434, 17.782], [2.107, 7.864, 18.079], [3.893, 6.592, 23.616], [5.641, 4.392, 19.48], [9.147, 1.665, 21.796], [6.612, 8.866, 15.031], [3.85, 2.979, 19.939], [2.222, 4.279, 19.46], [3.895, 2.782, 22.086], [3.983, 6.934, 18.11], [3.961, 8.236, 19.863], [2.217, 9.491, 19.352], [2.145, 5.442, 23.189], [5.645, 4.197, 21.602], [3.895, 1.342, 23.612], [3.897, 9.4, 23.561], [3.894, 1.686, 18.183], [7.394, 1.343, 23.609], [9.143, 9.442, 21.601], [0.585, 1.862, 15.871], [5.652, 9.713, 19.543], [9.146, 4.192, 21.6], [0.395, 1.34, 23.615], [0.198, 2.963, 19.817], [0.681, 6.443, 17.659], [5.713, 8.38, 17.975], [9.145, 5.445, 23.183], [2.943, 10.384, 17.507], [0.396, 8.028, 22.083], [2.148, 4.191, 21.604], [2.039, 3.686, 15.824], [6.182, 10.105, 12.701], [0.231, 4.914, 16.307], [8.775, 8.61, 15.832], [7.313, 1.722, 18.131], [2.059, 2.784, 17.999], [4.249, 7.449, 16.125], [1.845, 6.536, 13.975], [6.806, 4.227, 15.42], [3.893, 0.318, 19.782], [7.43, 6.437, 13.123], [4.64, 9.602, 16.267], [5.297, 2.842, 14.755], [5.956, 6.58, 14.81], [4.436, 6.768, 13.296], [0.605, 0.31, 19.168], [8.983, 3.262, 17.67], [3.571, 4.379, 14.098], [0.154, 0.694, 14.062], [2.757, 2.708, 11.981]]}, "structure_after_r2SCAN": {"cell_angstrom": [10.5, 10.5, 29.0], "elements": "O O O O Si O O Si O Si O Si O O O O O Si Si O O Si Si Si O Si O O O Si O O O Si Si O O O Si O Si O O Si O Si O O Si O O O O O Si O O O O O O Si O Si Si O O O Si O O Si O O Hf O O O O O Hf O Hf Hf O O O Hf Hf O Hf Hf O O Hf Hf O O O O O O O O O Hf O O Hf Hf O O O O O O O Hf O O O Hf Hf Hf O Hf Hf O O O Hf O O O Hf O O O Hf O Hf O Hf O Gd O O Lu Gd O O O O O O Gd Lu Gd O O O O Gd Gd", "tags": "11101010110011101010101001111111010100000111000000000001100111001111000111221212221211212222211111112212122121221211212111211122221221122111212211111111111111111111", "positions_angstrom": [[2.746, 5.147, 11.674], [9.696, 4.962, 11.684], [9.412, 0.131, 11.342], [5.884, 2.443, 5.656], [0.48, 0.239, 10.802], [0.564, 1.267, 5.571], [7.087, 1.404, 12.058], [8.22, 1.629, 8.456], [8.343, 7.09, 10.156], [3.044, 6.016, 10.329], [4.979, 0.571, 7.422], [3.121, 4.092, 7.839], [6.24, 0.59, 14.905], [0.748, 9.402, 9.948], [1.002, 8.769, 14.156], [8.508, 2.124, 5.417], [9.604, 7.118, 13.331], [9.2, 8.319, 6.034], [1.756, 8.44, 9.141], [8.0, 7.351, 5.428], [5.492, 0.579, 10.172], [5.835, 0.018, 8.675], [8.727, 5.882, 12.709], [1.862, 1.843, 8.934], [3.276, 1.653, 5.788], [4.474, 8.002, 9.098], [8.388, 2.136, 9.954], [3.254, 4.901, 9.203], [0.998, 3.391, 13.24], [2.975, 5.638, 13.292], [9.376, 2.365, 12.47], [1.804, 6.992, 9.902], [7.012, 6.582, 7.705], [10.029, 3.802, 12.8], [3.934, 6.487, 6.326], [3.258, 9.066, 9.29], [9.583, 1.3, 7.653], [5.411, 6.386, 5.632], [4.66, 1.943, 6.606], [0.157, 7.94, 5.384], [6.974, 6.236, 6.103], [-0.18, 7.077, 15.747], [3.032, 2.038, 9.986], [8.529, 1.511, 11.414], [1.915, 0.639, 7.842], [9.534, 1.0, 6.05], [1.792, 3.168, 7.971], [2.84, 7.321, 5.467], [8.152, 7.243, 8.665], [7.395, 0.229, 8.268], [2.162, 9.77, 5.581], [4.149, 7.168, 7.768], [7.429, 4.682, 5.785], [3.195, 5.057, 6.551], [1.643, 8.293, 5.964], [8.313, 9.696, 14.008], [4.404, 6.938, 10.317], [9.048, 9.944, 5.782], [7.467, 2.858, 7.698], [9.039, 4.578, 13.874], [4.591, 1.58, 12.609], [6.67, 9.784, 14.041], [4.41, 3.12, 7.695], [1.981, 0.748, 6.196], [5.664, 0.678, 11.802], [0.539, 1.561, 9.852], [5.8, 8.885, 8.842], [1.356, 0.58, 12.115], [7.337, 3.072, 6.09], [9.196, 7.953, 7.636], [1.437, 8.235, 7.561], [0.489, 7.26, 14.267], [3.176, 1.514, 15.511], [-0.108, 7.442, 19.343], [1.696, -0.696, 22.687], [-0.056, 5.703, 23.112], [0.112, 4.597, 19.098], [1.7, 8.551, 21.103], [6.847, 7.429, 19.562], [5.197, 8.558, 21.1], [8.695, -0.695, 22.685], [5.197, 6.031, 21.3], [8.844, 8.921, 19.012], [5.196, -0.692, 22.684], [6.962, 2.19, 19.377], [7.012, -0.6, 19.083], [5.196, 0.781, 21.294], [8.352, 4.215, 15.849], [6.948, 7.145, 21.583], [6.947, 3.262, 23.056], [5.196, 4.557, 22.688], [-0.052, 1.89, 21.585], [3.448, 3.262, 23.06], [8.334, 7.673, 17.555], [6.881, 6.219, 17.993], [-0.238, 1.076, 17.53], [3.524, 4.65, 19.289], [5.083, 2.276, 17.273], [6.932, 4.698, 19.379], [8.634, 5.122, 17.686], [-0.054, 3.26, 23.057], [8.697, 6.026, 21.291], [8.83, -0.324, 17.064], [6.95, 5.705, 23.11], [2.025, 4.698, 17.29], [6.947, 1.895, 21.583], [1.696, 6.023, 21.297], [7.463, 6.095, 15.746], [3.445, 7.143, 21.587], [8.678, 3.578, 19.083], [6.947, 8.512, 23.058], [-0.055, 8.51, 23.054], [5.325, 4.954, 17.481], [1.697, 0.773, 21.296], [5.011, -0.408, 17.249], [1.799, 7.182, 17.61], [3.444, 5.703, 23.115], [5.259, 3.5, 18.977], [8.698, 0.776, 21.296], [6.217, 8.453, 14.886], [3.506, 2.134, 19.394], [1.853, 3.513, 19.048], [3.446, 1.894, 21.585], [3.59, 6.094, 17.789], [3.52, 7.424, 19.445], [1.806, 8.751, 18.897], [1.696, 4.554, 22.689], [5.196, 3.309, 21.102], [3.446, 0.453, 23.111], [3.448, 8.512, 23.06], [3.432, 0.883, 17.626], [6.945, 0.455, 23.109], [8.694, 8.554, 21.1], [0.173, 1.408, 15.536], [5.207, 8.911, 19.06], [8.697, 3.303, 21.099], [-0.054, 0.452, 23.115], [-0.303, 2.091, 19.366], [0.231, 5.882, 17.52], [5.226, 7.56, 17.543], [8.696, 4.556, 22.683], [2.336, 9.71, 17.046], [-0.053, 7.14, 21.582], [1.699, 3.302, 21.104], [1.641, 3.214, 15.484], [5.874, 9.763, 12.592], [-0.14, 4.409, 16.049], [8.375, 8.033, 15.558], [6.891, 0.857, 17.442], [1.631, 2.071, 17.604], [3.797, 6.488, 15.791], [1.5, 6.054, 13.87], [6.571, 3.745, 14.944], [3.435, -0.498, 19.28], [7.183, 6.103, 12.73], [3.955, 8.622, 15.752], [5.028, 2.294, 14.888], [5.686, 5.858, 14.407], [4.004, 6.856, 13.238], [0.147, -0.507, 18.824], [8.606, 2.534, 17.215], [3.56, 4.201, 13.925], [-0.109, 0.124, 13.865], [2.734, 2.558, 12.028]]}, "run_times": ["melt and quench of 2 cells with the learned potential PET-MAD, 64 runs (164 atoms): 1,991 to 5,593 s each on 4 vCPUs (AMD EPYC, Intel Xeon).", "r²SCAN relaxation in VASP, 128 runs (164 atoms): 2,190 to 6,919 s each on 16 vCPUs (AMD EPYC, Intel Xeon).", "a step, with no result as it stopped with an error, 8 runs: 3,705 to 4,633 s each on 16 vCPUs (AMD EPYC, Intel Xeon)."]}